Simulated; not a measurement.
{"fragment": "Ti(NH2)I4", "formula": "TiH2NI4", "face": "TiN(100)", "about": "Part of a network of reactions for the thermal atomic layer deposition of TiN on itself. The slab was cut from the crystal at rev-vdW-DF2's lattice (a = 4.230 Å), and is 6.4 Å thick, with its lowest 50% of atoms held and N and Ti outermost. In rev-vdW-DF2 it had the lowest surface energy of 6 endings with the film's own formula, of 6 low-index faces that aren't polar, each in its smallest cell. In rev-vdW-DF2's tests of this slab with Cl, CO and an adatom, a finer k-mesh than the energies' moved an energy of adsorption by up to 0.03 eV (1.4%), a wider cell (where the site was the same) by 0.010 eV (0.5%), and more held layers by 0.12 eV (6.2%), where the percentages are of those energies' mean size. Its low work function can bring the program's warning of density in the vacuum, but 7.5 Å more vacuum moved the energies of NH₃, NH₂ and Br by under 0.001 eV (0.1% of their binding). Vibrations are taken on a rigid slab, so by the reduced mass the stretch of a bond to one of its N, other than H's, can be a quarter or more too low.", "method": "Plane-wave PAW DFT. rev-vdW-DF2 made the structures and vibrations, from starts that learned potentials proposed, and r²SCAN+rVV10, optB88-vdW and RPBE are single points on those structures. optB88-vdW is close kin to rev-vdW-DF2, so their agreement shows little, and RPBE has no dispersion, so it binds large fragments too weakly. A star marks what is adsorbed. Each fragment is alone in its cell on a clean face, where a film that grows is crowded and rough. Energies are electronic, with no zero-point energy unless they say so. The slab is Ti48N48, with its lowest 48 atoms held, in a cell of 1.07 nm² by 25 Å, with a dipole correction. Its k-mesh is 2×2 shifted for structures and 3×3 for energies, which are extrapolated from a Gaussian smearing of 0.2 eV. Each energy had a search for lower electronic states. rev-vdW-DF2's also tested for a magnet, and the other methods have spin only where it found one. Free molecules and solids were relaxed in rev-vdW-DF2 too, in cells and meshes of their own, and each method has one cutoff for them and the slab. Atoms count as bonded within 1.22 times the sum of their covalent radii plus 0.1 Å, and hollows of different stacking aren't told apart. Wavenumbers are with the slab held still, so by the reduced mass the stretch of a bond to one of its atoms is too low, by up to about half where that atom is much the lighter.", "search": "The learned potential PET-MAD relaxed 112 starts, which were made by docking it at random sites. It then tried 96 changes to the lowest. Another learned potential relaxed 144 more starts. DFT relaxed 2 of the proposed structures.", "known_errors": ["Against 9 binding energies of H, O and small molecules on Ru, Rh and Ir, derived from measurements, the mean absolute error was 0.33 eV (29% of the mean size) in rev-vdW-DF2, 0.49 (43%) in r²SCAN+rVV10, 0.33 (29%) in optB88-vdW and 0.29 (25%) in RPBE. In rev-vdW-DF2, all of them were too strong. RPBE's error is mostly that of NH₃ and two alkanes, which it binds too weakly or not at all. In rev-vdW-DF2, 7 differences between them of over 0.2 eV (0.61 on average) were 25% off, and 100% had the right sign. So rev-vdW-DF2 missed our pass mark (0.2 eV and 25%, with differences under 50% off and 85% right in sign). Trends between faces are barely tested. No measured case had a halogen, a precursor or a large ligand, or was on Mo or a compound.", "In all 26 whole reactions that were checked against tabulated enthalpies (of metal halides, carbonyls and RuO₄), all four methods put the way from the gaseous precursor to the film too far uphill, by a mean 1.6 to 1.9 eV a molecule (47% to 57% of the mean size). Their spread doesn't show this error, and how it's shared among the steps is unknown.", "A random 75 early fragments were searched again, about three times as hard and from another seed. In rev-vdW-DF2 that found a state over 0.1 eV lower (3% of a mean formation energy) in 6 of them, by at most 0.8 eV. The larger ones among them had had about 50 to 65 starts on PET-MAD, where later ones have 112."], "first_starts_that_became_something_else_on_PET-MAD": {"Ti(NH2)I2* + 2 I*": 5, "Ti(NH2)I3* + I*": 1}, "formation_energy_eV": {"reaction": "Ti(solid) + 4 HI(g) + NH3(g) → Ti(NH2)I4* + 2.5 H2(g)", "rev-vdW-DF2": -8.59, "r²SCAN+rVV10": -9.52, "optB88-vdW": -9.07, "RPBE": -6.13, "range": "3.39 eV, 41% of their mean size (0.93 eV without RPBE)", "signs": "agree"}, "in_rev-vdW-DF2": {"bonded": "Ti to 1 N and 4 Ti; I to 1 Ti (×3); N to 1 Ti", "bonds_to_the_slab_Å": {"Ti1–N(s)": [2.14], "Ti1–Ti(s)": [3.06, 3.18, 3.18, 3.24], "I2–Ti(s)": [2.81], "I4–Ti(s)": [2.81], "I5–Ti(s)": [2.84], "N6–Ti(s)": [2.1]}, "own_bonds_Å": {"Ti1–I2": 2.79, "Ti1–I3": 2.83, "Ti1–I4": 2.79, "Ti1–I5": 2.85, "Ti1–N6": 2.08, "N6–H7": 1.03, "N6–H8": 1.03}, "bader_charge_e": -0.95, "bader_charges_e": {"Ti1": 1.63, "I2": -0.49, "I3": -0.54, "I4": -0.49, "I5": -0.54, "N6": -1.25, "H7": 0.36, "H8": 0.36}, "work_function_eV": {"clean": 3.17, "with_it": 5.33}, "d_band_centre_of_the_bonded_atoms_when_clean_eV": 0.79, "largest_move_of_a_slab_atom_Å": 0.2, "wavenumbers_cm-1": "30 35 38 40 60 79 83 84 102 106 114 117 170 173 213 221 411 485 487 641 730 1476 3347 3418", "poses_and_their_eV_above_it_on_the_structures_mesh": [["Ti to 1 N and 4 Ti; I to 1 Ti (×3); N to 1 Ti", 0.0], ["Ti to 1 N and 4 Ti; I to 1 Ti (×4)", 0.54]], "structure_Å": "Ti1 0.00 0.00 2.32; I2 -0.57 2.70 2.74; I3 0.42 0.08 5.11; I4 0.52 -2.71 2.74; I5 -2.75 -0.55 2.79; N6 2.03 0.41 2.15; H7 2.57 -0.32 2.63; H8 2.25 1.29 2.63; Ti(s) -0.53 2.10 -0.01; Ti(s) 2.01 0.40 0.04; Ti(s) -2.22 -0.45 0.00; Ti(s) 0.32 -2.14 -0.01; N(s) -0.11 -0.02 0.18"}, "run_times": ["a search for a fragment's poses with the learned potential PET-MAD (104 atoms): 444 s on 16 vCPUs (AMD EPYC).", "relaxations with a learned potential, and not DFT (104 atoms): 22 s on one shared H100.", "rev-vdW-DF2 relaxation of a slab, 3 runs (96 to 104 atoms): 72 to 488 s each on 16 vCPUs (Intel Xeon).", "rev-vdW-DF2 single point on a slab, with a search for lower electronic states, 3 runs (96 to 104 atoms): 53 to 1,004 s each on 16 vCPUs (AMD EPYC, Intel Xeon).", "r²SCAN+rVV10 single point on a slab, with a search for lower electronic states, 2 runs (96 to 104 atoms): 141 to 231 s each on 16 vCPUs (AMD EPYC, Intel Xeon).", "optB88-vdW single point on a slab, with a search for lower electronic states, 2 runs (96 to 104 atoms): 53 to 83 s each on 16 vCPUs (AMD EPYC, Intel Xeon).", "RPBE single point on a slab, with a search for lower electronic states, 2 runs (96 to 104 atoms): 44 to 125 s each on 16 vCPUs (AMD EPYC, Intel Xeon).", "rev-vdW-DF2 force constants of an adsorbate by finite differences in the DFT code, 2 runs (104 atoms): 528 to 969 s each on 16 vCPUs (AMD EPYC, Intel Xeon)."]}